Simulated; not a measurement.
{"subject": "GaAs with F on 1.56% of the As sites (3.4×10²⁰ cm⁻³)", "series": ["Dopants on 1.56% of the As sites of GaAs (3.4×10²⁰ cm⁻³)", "F on As in GaAs"], "host": {"name": "GaAs", "space_group": "F-43m", "conventional_vectors_ang": {"a": [5.668, 0.0, 0.0], "b": [0.0, 5.668, 0.0], "c": [0.0, 0.0, 5.668]}, "about": "Its lattice was relaxed beforehand in our DFT code, with r²SCAN.", "conduction_edge_at": "Γ", "valence_edge_at": "Γ"}, "cell": {"about": "One neutral dopant in a periodic cell with the undoped lattice, so the dopants form an ordered array, all of them substitutional, with no pairs, clusters or compensating defects. It doesn't show whether so much can be dissolved, or how much of it would be active in a real sample. In particular, one neutral dopant can't form a negative DX centre by taking another's electron.", "formula": "Ga64As63F", "nearest_dopants_apart_ang": 16.0, "vectors_ang": [[0.0, 11.336, 11.336], [11.336, 0.0, 11.336], [11.336, 11.336, 0.0]]}, "structure": {"method": "r²SCAN in VASP 6.6.1 (our patched build), on a k-mesh of 3×3×3, through Γ, with our own optimiser. PBEsol first relaxed 6 starts with no symmetry in a cell of 64 atoms: the dopant on its site, with its neighbours moved out or in, with a bond broken in either of two ways, and shaken. r²SCAN then relaxed the lowest few there, each with the symmetry that it nearly had, and the best once more with no symmetry and a bond stretched. That search was repeated in a cell of 32 atoms, where free electrons cost more, and its best form, if new, was tried too. The lowest, and up to five others that might be lower at this concentration, were then relaxed in this cell. A form with less symmetry is taken only if it's lower by about 0.03 eV. In r²SCAN, a dopant whose valence differs from the replaced atom's began with a moment, and unless one is given lost it, or was lower without it. A hybrid's own relaxation, which wasn't run, might trap a carrier that this leaves free.", "known_error": "The search can miss a lower form for a dopant with two or more spare electrons. ", "site": "As site, beside 4 Ga", "point_group": "mm2", "keeps_the_site's_symmetry": false, "dopant's_move_ang": 1.18, "bonds_ang": ["Ga 2.033", "Ga 2.033", "Ga 3.028", "Ga 3.028"], "the_replaced_atom's_bonds_ang": ["Ga 2.454", "Ga 2.454", "Ga 2.454", "Ga 2.454"], "atoms_near_the_dopant_ang": ["F 0.000 0.000 0.000", "Ga 1.398 0.476 -1.398", "Ga -1.398 0.476 1.398", "Ga -0.997 -2.680 -0.997", "Ga 0.997 -2.680 0.997", "As 2.871 1.731 0.044", "As -0.044 1.731 -2.871", "As 0.044 1.731 2.871", "As -2.871 1.731 -0.044", "Ga 1.434 3.147 1.434", "Ga -1.434 3.147 -1.434", "As 2.627 -1.286 2.627", "As -2.627 -1.286 -2.627", "As -2.741 -1.152 2.741", "As 2.741 -1.152 -2.741"], "other_forms": [{"energy_over_it_eV": 0.55, "site": "As site, beside 4 Ga", "point_group": "3m", "keeps_the_site's_symmetry": false, "dopant's_move_ang": 0.94, "bonds_ang": ["Ga 2.237", "Ga 2.237", "Ga 2.237", "Ga 2.975"]}]}, "lattice_strain": {"method": "r²SCAN in VASP 6.6.1 (our patched build): the doped cell's stress, less the undoped cell's and corrected for the plane waves' cutoff and the forces left on its atoms, over the host's stiffness. This is the strain that would free the cell, to first order, averaged over the dopant's orientations. It includes the free carriers' own effect. The bands below are at the undoped lattice, and the gap's further change is the undoped host's under this strain, in r²SCAN.", "known_error": "Against measured lattices, for 17 dopants in Si, Ge, diamond, GaAs, GaSb and two oxides, the median error in the strain over the dopants' density was 0.25 Å³, or 9%, with every sign right, which passed our check. In those oxides, Nb's in SrTiO₃ was 1% too large, and Sn's in In₂O₃ 37% too small. It has no layered host.", "mean_linear_strain_percent": -0.14, "linear_strain_over_the_dopants'_density_ang3": -4.09, "gap's_further_change_eV": 0.034}, "bands": {"method": "Each method is a self-consistent run in VASP 6.6.1 (our patched build) on the structure above, with a Gaussian smearing of 0.08 eV and no spin–orbit coupling. Our own script unfolds its orbitals by projecting them on the host's Bloch states. A doped cell's band edge is where most of the weight of the host's edge state has gone, so the dopant's own states may lie in the gap beyond it. Where the dopant splits degenerate states, an edge or valley is the mean of those that fold onto one k-point of the cell. Changes are from the same cell with no dopant, and an edge's own shift is against the mean potential at the cores of the host's atoms beyond the dopant's neighbours. A share on an atom is that of the weight within all the atoms' spheres. Carriers count as free where over half of their orbital (or 35%, if that gives a whole number of them) lies on the host's few states nearest the edge, or nearly all on its nearest dozen, and the edge itself holds some. Two filled orbitals that share one such state evenly count as one. The plane waves reach 430 eV, with the PAW files As_GW, F and Ga_d_GW. The array folds host states near the conduction edge onto each other, and the dopant's self-consistent potential mixes them. The scattering potential is the root-mean-square matrix element between those that first become nearly level, about 0.43 eV from the edge and 0.96 Å⁻¹ apart, times the cell's volume. Where a second band is nearly level at the same wavevector, the mean includes the element with it too, which may be zero by symmetry. In the Born approximation the rate of scattering between them goes as its square. It isn't a mobility, and says nothing of scattering between other states. It's left out where the dopant mixes them strongly with further levels.", "known_error": "Which of a dopant's carriers are bound, and its own levels, weren't checked against measurements, and one dopant in a cell can't be a mixture of charge states. Mo on 6.25% of In₂O₃'s In sites has no free electrons here in HSE06, though measured Mo-doped films have 2 to 5×10²⁰ cm⁻³. In our tests on F in ZnO and Al in Si, a cutoff of 620 eV with finer grids moved the meta-GGAs' change of gap, Fermi level and mass by at most 1%. For Al in 54 atoms of Si, a finer k-mesh moved HSE06's by 3%, 1% and under 1%. The array's shape matters. For 147 dopants in two shapes of cell, scaled to one concentration, r²SCAN's change of gap differed by a median of 0.012 eV (28% of it), and for one in ten by over 0.04 eV, or more than its own size. ", "r²SCAN, a meta-GGA": {"k_mesh": "3×3×3, through Γ", "spin": "It was run without spin.", "outcome": "It gives no free carriers.", "gap_change_eV": 0.105, "conduction_edge": {"shift_eV": 0.065, "weight_kept_percent": 90, "on_the_dopant_percent": 0.0}, "valence_edge": {"shift_eV": -0.04, "weight_kept_percent": 92, "on_the_dopant_percent": 0.1, "split_between": [{"shift_eV": -0.058, "weight_percent": 61}, {"shift_eV": -0.006, "weight_percent": 31}]}, "gap_between_the_cell's_filled_and_empty_bands_at_the_k_points_run_eV": 0.996, "next_valleys": [{"band": "conduction", "at": "L", "from_the_edge_when_undoped_eV": 0.41, "change_eV": -0.073}]}, "TASK, a meta-GGA made for band gaps": {"k_mesh": "3×3×3, through Γ", "spin": "It was run without spin.", "outcome": "It gives no free carriers.", "gap_change_eV": 0.079, "conduction_edge": {"shift_eV": 0.045, "weight_kept_percent": 91, "on_the_dopant_percent": 0.1}, "valence_edge": {"shift_eV": -0.034, "weight_kept_percent": 93, "on_the_dopant_percent": 0.1, "split_between": [{"shift_eV": -0.057, "weight_percent": 61}, {"shift_eV": 0.008, "weight_percent": 32}]}, "gap_between_the_cell's_filled_and_empty_bands_at_the_k_points_run_eV": 1.372, "next_valleys": [{"band": "conduction", "at": "L", "from_the_edge_when_undoped_eV": 0.338, "change_eV": -0.032}], "scattering_potential_for_electrons_eV_ang3": 97.0, "notes": ["The cell's own gap is narrower than that between these edges, since other states lie between them."]}, "LAK, a meta-GGA made for gaps and bonding": {"k_mesh": "3×3×3, through Γ", "spin": "It was run without spin.", "outcome": "It gives no free carriers.", "gap_change_eV": 0.066, "conduction_edge": {"shift_eV": 0.031, "weight_kept_percent": 87, "on_the_dopant_percent": 0.1}, "valence_edge": {"shift_eV": -0.035, "weight_kept_percent": 92, "on_the_dopant_percent": 0.2, "split_between": [{"shift_eV": -0.055, "weight_percent": 61}, {"shift_eV": 0.002, "weight_percent": 31}]}, "gap_between_the_cell's_filled_and_empty_bands_at_the_k_points_run_eV": 1.256, "next_valleys": [{"band": "conduction", "at": "L", "from_the_edge_when_undoped_eV": 0.271, "change_eV": -0.056}], "notes": ["The cell's own gap is narrower than that between these edges, since other states lie between them."]}, "no_result": {"HSE06": "It wasn't run in this cell."}, "agreement": "The methods agree on the number of free carriers. At the undoped lattice the gap widens in r²SCAN, TASK and LAK."}, "run_times": ["PBEsol relaxation of a doped cell in VASP, 12 runs (32 to 64 atoms): 111 to 908 s each on 8 vCPUs (AMD EPYC).", "r²SCAN relaxation of a doped cell in VASP, 9 runs (32 to 128 atoms): 686 to 12,370 s each on 32 vCPUs (AMD EPYC, Intel Xeon).", "r²SCAN relaxation of a doped cell in VASP, 5 runs (32 atoms): 928 to 1,906 s each on 16 vCPUs (AMD EPYC, Intel Xeon).", "r²SCAN bands of the doped cell in VASP (128 atoms): 5,858 s on 32 vCPUs (AMD EPYC).", "r²SCAN bands of the undoped cell in VASP (128 atoms): 3,334 s on 32 vCPUs (Intel Xeon).", "TASK bands of the doped cell in VASP (128 atoms): 4,166 s on 32 vCPUs (Intel Xeon).", "TASK bands of the undoped cell in VASP (128 atoms): 2,604 s on 32 vCPUs (AMD EPYC).", "LAK bands of the doped cell in VASP (128 atoms): 6,181 s on 32 vCPUs (AMD EPYC).", "LAK bands of the undoped cell in VASP (128 atoms): 3,151 s on 32 vCPUs (AMD EPYC).", "r²SCAN stress of the doped cell in VASP (128 atoms): 8,863 s on 32 vCPUs (AMD EPYC).", "r²SCAN stress of the undoped cell in VASP (128 atoms): 3,345 s on 32 vCPUs (AMD EPYC)."]}